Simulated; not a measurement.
{"formula": "ScP3O9", "space_group": "Cc", "property": "effective masses", "method": {"name": "r²SCAN without spin–orbit coupling or phonons, as the bare bands' conductivity masses, averaged over each edge's carriers at 300 K", "program": "The DFT code and BoltzTraP2 26.3.1"}, "notes": ["A carrier's mass is the harmonic mean over directions.", "The distance to the next band is the least at one k-point, among the states within 0.1 eV of the edge.", "A density-of-states mass gives the effective density of states at 300 K, and can lie under the conductivity mass where a band isn't parabolic.", "Coordinates of k are in the reciprocal axes of the conventional cell.", "The remaining notes are on the crystal's structure and ground state.", "The gap in r²SCAN is typically 20 to 30% too narrow, by our tests."], "caution": "Some of these results are doubtful; see the notes after them.", "values": {"electron_mass_mₑ": 7.9, "electron_masses_by_direction_mₑ": {"along c": 4.4, "along b": 12, "normal to the bc plane": 14}, "electron_density_of_states_mass_mₑ": 6.7, "effective_density_of_conduction_states_at_300_K_per_cm3": 4.4e+20, "conduction_bottom_at": "Γ", "distance_to_the_next_conduction_band_eV": 0.02, "hole_mass_mₑ": 5.7, "hole_masses_by_direction_mₑ": {"at 15° from the normal to the bc plane": 3.1, "at 15° from c": 6.2, "along b": 23}, "hole_density_of_states_mass_mₑ": 8.7, "effective_density_of_valence_states_at_300_K_per_cm3": 6.5e+20, "valence_top_at": "near k = (0.56, 0, −0.67)", "distance_to_the_next_valence_band_eV": 0.0}, "structure": {"cell": {"a": 13.619, "b": 6.569, "c": 9.718, "beta": 127.13}, "sites": [["Sc", "4a", 0, 0.2358, 0], ["P", "4a", 0.1439, 0.1044, 0.829], ["P", "4a", 0.2417, 0.4329, 0.7285], ["P", "4a", 0.3543, 0.0851, 0.6691], ["O", "4a", 0.0397, 0.1228, 0.8393], ["O", "4a", 0.1285, 0.0444, 0.2018], ["O", "4a", 0.1536, 0.4182, 0.0952], ["O", "4a", 0.1709, 0.323, 0.7908], ["O", "4a", 0.2599, 0.2615, 0.6295], ["O", "4a", 0.2692, 0.067, 0.0145], ["O", "4a", 0.3621, 0.4905, 0.3824], ["O", "4a", 0.3974, 0.0217, 0.3318], ["O", "4a", 0.4488, 0.1678, 0.653]], "relaxed_in": "r²SCAN", "starting_structure": "a calculated one from the Materials Cloud three-dimensional crystals database, as copied in the data set Massive Atomic Diversity"}, "ground_state": {"method": "r²SCAN", "program": "dft", "energy_above_hull_meV_per_atom": 8, "magnetic_order": "none"}, "notes_on_the_results": {"notes": ["The remaining notes are on the crystal's structure and ground state.", "The crystal lies 8 meV per atom above another structure of this formula, one from the Materials Project in space group I-43d."], "on_the_method": {"known_error": "We have no test on bands as narrow as its electrons' and holes', whose masses depend strongly on the functional, and whose real carriers often hop as small polarons."}}, "run_times": {"this_property": ["r²SCAN single point with band energies, 5 runs (26 atoms, 36 k-points): from 18 s (bands at 55 k-points) to 67 s (bands at 320 k-points) on 16 vCPUs (AMD EPYC), summing to 3.4 min.", "r²SCAN single point with band energies (26 atoms, 36 k-points, bands at 1 k-point): 15 s on 4 vCPUs (AMD EPYC).", "BoltzTraP2, band interpolation and Boltzmann transport (26 atoms, 12 bands, 389 irreducible k-points): 10 s on 4 vCPUs (AMD EPYC).", "Together these used 57 vCPU-minutes."]}}